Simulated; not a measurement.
{"series": "Co(Me-amd)2* → Co(CH3NC(CH3)NCH2)(Me-amd)* + H* (Me-amd is N,N'-dimethylacetamidinate, C4H9N2) on CoSi(100)", "what_changes": "the layer that covers the face", "about": "These values are gathered from the members' own records, and the series may have further members that aren't given here. A pair of members is compared in the methods that have both. The methods disagree on it if two put it in opposite orders, each by more than any stated margin, and it's otherwise too close to tell if one is within that margin. Signs are counted likewise. A percentage is null where the mean size is within the margin. Agreement between methods doesn't show that they're right.", "quantities": [{"quantity": "the top above the free molecule, in eV", "methods_and_checks": ["Plane-wave PAW DFT. rev-vdW-DF2 made the structures and vibrations, from starts that learned potentials proposed, and r²SCAN+rVV10, optB88-vdW and RPBE are single points on those structures. optB88-vdW is close kin to rev-vdW-DF2, so their agreement shows little. RPBE has no dispersion, so it binds large fragments too weakly, to the slab and to each other. A star marks what is adsorbed. Energies are electronic, with no zero-point energy unless they say so. PET-MAD ran with D3 dispersion. A covered cell keeps its whole layer, and no barrier to getting through that is counted. Against 15 barriers of small molecules on Ru, Rh, Ir and NiAl, derived from measurements (three are those of functionals that match molecular beams, one of them RPBE), the mean absolute error was 0.41 eV (46% of the mean size) in rev-vdW-DF2, 0.50 (55%) in r²SCAN+rVV10, 0.35 (39%) in optB88-vdW and 0.16 (18%) in RPBE. On average rev-vdW-DF2 put the 7 from the gas 0.56 eV (77%) too low, the 5 splittings on the surface 0.29 eV (31%) too low and the 3 recombinations 0.28 eV (22%) too high. In rev-vdW-DF2, 29 differences between them of over 0.2 eV (0.87 on average) were 58% off, and 86% had the right sign. So rev-vdW-DF2 missed our pass mark (0.2 eV and 25%, with differences under 50% off and 85% right in sign). RPBE met it. Trends between faces are barely tested. No measured case had a halogen, a precursor or a large ligand, or was on Mo or a silicide. That check is of clean faces. Among spectators only two values were checked, water's binding among O on Ru and CO's barrier to burning among O on Rh (with 0.44 of a layer, against the measured 0.5), and the mean absolute error was 0.18 eV (20% of the mean size) in rev-vdW-DF2, 0.33 (37%) in r²SCAN+rVV10, 0.18 (21%) in optB88-vdW and 0.27 (30%) in RPBE. These are too few for a pass."], "members": [{"member": "none", "rev-vdW-DF2": -4.14, "r²SCAN+rVV10": -4.3, "optB88-vdW": -4.03, "RPBE": -1.39}, {"member": "Me-amd*, 4 in the cell, or 2.6 a nm² (Me-amd is N,N'-dimethylacetamidinate, C4H9N2)", "note": "Its own record lists doubts. ", "rev-vdW-DF2": -0.44, "r²SCAN+rVV10": -0.5, "optB88-vdW": -0.66, "RPBE": 4.11}, {"member": "N(CH3)2*, 4 in the cell, or 2.6 a nm²", "note": "Its own record lists doubts.", "rev-vdW-DF2": -2.63, "r²SCAN+rVV10": -2.82, "optB88-vdW": -2.69, "RPBE": 1.07}, {"member": "I*, 6 in the cell, or 3.8 a nm²", "note": "Its own record lists doubts.", "rev-vdW-DF2": -3.61, "r²SCAN+rVV10": -3.63, "optB88-vdW": -3.74, "RPBE": 0.16}, {"member": "CH3*, 8 in the cell, or 5.1 a nm²", "note": "Its own record lists doubts.", "rev-vdW-DF2": -1.91, "r²SCAN+rVV10": -1.71, "optB88-vdW": -2.08, "RPBE": 1.78}, {"member": "Cl*, 10 in the cell, or 6.4 a nm²", "note": "Its own record lists doubts. ", "rev-vdW-DF2": -1.91, "r²SCAN+rVV10": -1.92, "optB88-vdW": -1.91, "RPBE": 2.43}, {"member": "H*, 16 in the cell, or 10.2 a nm²", "note": "Its own record lists doubts.", "rev-vdW-DF2": -1.37, "r²SCAN+rVV10": -1.38, "optB88-vdW": -1.14, "RPBE": 1.67}, {"member": "Si*, 22 in the cell, or 14.1 a nm²", "note": "Its own record lists doubts.", "rev-vdW-DF2": -2.63, "r²SCAN+rVV10": -2.39, "optB88-vdW": -2.8, "RPBE": -0.52}, {"member": "Co*, 32 in the cell, or 20.5 a nm²", "note": "Its own record lists doubts.", "rev-vdW-DF2": -4.63, "optB88-vdW": -4.58, "RPBE": -1.6}], "agreement": {"margin": 0.05, "all methods but RPBE": {"on_each_member's_sign": {"agree": 9, "disagree": 0}, "on_each_pair's_order": {"agree": 34, "disagree": 2}}, "all methods": {"on_each_member's_sign": {"agree": 3, "disagree": 6}, "on_each_pair's_order": {"agree": 31, "disagree": 5}}, "optB88-vdW against rev-vdW-DF2": {"on_each_member's_sign": {"agree": 9, "disagree": 0}, "on_each_pair's_order": {"agree": 34, "disagree": 0, "too_close_to_tell": 2}, "mean_difference": -0.04, "mean_absolute_difference_as_percent_of_the_mean_size": 4.9, "mean_absolute_difference_in_changes_between_members_as_percent_of_their_mean_size": 11.0}, "r²SCAN+rVV10 against rev-vdW-DF2": {"on_each_member's_sign": {"agree": 8, "disagree": 0}, "on_each_pair's_order": {"agree": 26, "disagree": 0, "too_close_to_tell": 2}, "mean_difference": -0.00125, "mean_absolute_difference_as_percent_of_the_mean_size": 4.8, "mean_absolute_difference_in_changes_between_members_as_percent_of_their_mean_size": 12.4}, "RPBE against rev-vdW-DF2": {"on_each_member's_sign": {"agree": 3, "disagree": 6}, "on_each_pair's_order": {"agree": 31, "disagree": 3, "too_close_to_tell": 2}, "mean_difference": 3.44, "mean_absolute_difference_as_percent_of_the_mean_size": 133.1, "mean_absolute_difference_in_changes_between_members_as_percent_of_their_mean_size": 57.1}}}]}